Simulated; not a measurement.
{"formula": "Zn2FeAl3O8", "space_group": "R-3m", "property": "magnetocrystalline anisotropy and orbital moments", "method": {"name": "r²SCAN with spin–orbit coupling, in the projected form, by second variation", "program": "dft", "known_error": "On insulators with first-row d³ or high-spin d⁵ ions in our tests, it missed the measured anisotropy by up to 0.35 meV per magnetic atom. On eight of those in the DFT code, second variation missed by up to 0.13 meV, which was half of that crystal's measured value, and gave the wrong sign for one with a tiny anisotropy. r²SCAN has no unique form for spins that can tilt. On 60 random magnets with small cells, in the DFT code but with older PAW data and coarser k-meshes, the spin–orbit part in its multicollinear form, which we trust less, differed from the projected form's by a median of 21%, and had the other sign for 6. In the projected form, second variation came within 10% of self-consistent runs for 56 of the 58 of those that had both."}, "notes": ["The anisotropy is for 0 K, and includes the dipolar energy. We haven't tested the orbital moments against measurements.", "An element's sites are numbered as they come in the structure.", "The remaining notes are on the crystal's structure and ground state.", "In our tests on oxides, the gap in r²SCAN with a U missed measured ones by 0.5 eV on average, and was about as often too wide as too narrow.", "r²SCAN+U can choose the wrong magnetic order, or give one to a crystal that really has none."], "caution": "Some of these results are doubtful; see the notes after them.", "values": {"anisotropy_constant_MJ_per_m3": 0.025, "anisotropy_energy_meV_per_magnetic_atom": 0.021, "easy_axis": "c", "direction_is_clear_of_the_known_error": false, "orbital_moments_μB": {"spins along c": {"Fe": 0.015}, "spins along a": {"Fe": 0.015}}}, "structure": {"cell": {"a": 5.745, "c": 14.334}, "sites": [["Zn", "6c", 0, 0, 0.3743], ["Fe", "3a", 0, 0, 0], ["Al", "9d", 0.5, 0, 0.5], ["O", "6c", 0, 0, 0.2364], ["O", "18h", 0.1516, 0.8484, 0.0927]], "relaxed_in": "r²SCAN+U (U = 2.5 eV on Fe)", "starting_structure": "a calculated one, made by putting other elements into a structure from the Materials Project or the Crystallography Open Database and relaxing it with the learned potential PET-OMat"}, "ground_state": {"method": "r²SCAN+U", "program": "dft", "energy_above_hull_meV_per_atom": 10, "magnetic_order": "antiferromagnetic"}, "notes_on_the_results": {"notes": ["In the calculated order, spins are parallel out to 5.74 Å, and opposed in all of the Fe–Fe pairs at 5.82 Å and in all at 8.18 Å. The real crystal's pattern can be another.", "Spin–orbit coupling is added to the collinear state by second variation. In r²SCAN the spin moments within atomic spheres are Fe ±3.93, O2 ±0.10 μB. This calculation leaves out the U, so its moments and gap differ from the ground state's. Without spin–orbit coupling, and on a rough k-mesh, the gap is about 1.7 eV.", "The easy axis comes out as c. Spins at right angles to it, along a, cost 0.0209 meV per magnetic atom more, so K = 0.0245 MJ/m³. K is less than semilocal functionals usually miss by in an insulator, so which direction is easier isn't settled.", "In meV per magnetic atom, the energy along a less that along c is made of +0.059 from spin–orbit coupling in second variation and −0.038 from the dipolar fields between the atoms (without a sample's shape). Half the change in each element's spin–orbit energy is Zn +0.018, Fe +0.061, Al +0.000, O −0.018. That splits what two elements cause together equally between them, and would add up to the first part if second order were exact.", "Orbital moments are means over a site's atoms, projected on orthogonalised (Löwdin) atomic orbitals, in second variation, and positive where parallel to the atom's spin.", "The dipolar part is summed over the spin density of the run without spin–orbit coupling. It leaves out each atom's field on itself, taking an atom to be all the points that lie nearest to it. With touching spheres as the atoms, it would be −0.048 meV per magnetic atom, in place of −0.038.", "In its projected form, r²SCAN sees the spin density only along the direction that is being tested, so a tilt of the spins away from that direction has no exchange field.", "The finest k-mesh has 256 points, with a smearing of 0.05 eV. The directions are compared by their free energies at that smearing. The PAW data and the cutoff, of 594 eV, are the defaults of the DFT code."]}, "run_times": {"this_property": ["r²SCAN single point (28 atoms, 32 k-points, spin-polarised): 14 s on 4 vCPUs (Intel Xeon).", "NumPy and SciPy, dipolar sum over the spin density: 20 s on 4 vCPUs (Intel Xeon).", "r²SCAN single point with force-theorem magnetic anisotropy, continued from the converged state, 2 runs (28 atoms, 32 k-points, spin-polarised): 71 s and 2.9 min (256-point k-mesh for the non-self-consistent bands) on 4 vCPUs (Intel Xeon).", "Together these used 19 vCPU-minutes."]}}